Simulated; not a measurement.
{"formula": "Cu3V2O8", "space_group": "P2_1/c", "property": "electric field gradients and quadrupole couplings", "method": {"name": "r²SCAN", "program": "dft", "known_error": "In our tests on 74 crystals, none a known magnet or with a U, 83 quadrupole couplings lay typically 10% from the measured ones, but small ones can be far off, and in four salts with nearly degenerate d orbitals Fe's Mössbauer splittings were mostly 1.6 to 3 times too large."}, "notes": ["The gradients are for atoms at rest. Vzz is the tensor's principal value of largest size. A coupling is the size of eQVzz/h, for the isotope's tabulated quadrupole moment Q (Stone, IAEA, INDC(NDS)-0833, 2021). A site's number counts its element's sites in the structure's order.", "The gradients are those of the magnetic state, whose order, uneven filling of the orbitals or slight distortion can give a site a gradient or an asymmetry that the structure's symmetry forbids. Where it makes a site's atoms differ, the largest is given. An NQR line leaves out the hyperfine field of that order, which would split it.", "The remaining notes are on the crystal's structure and ground state.", "r²SCAN can choose the wrong magnetic order, or give one to a crystal that really has none."], "caution": "The crystal's structure or ground state is in some doubt; see the notes after the results.", "structure": {"cell": {"a": 6.225, "b": 7.925, "c": 6.446, "beta": 110.2}, "sites": [["Cu", "2a", 0, 0, 0], ["Cu", "4e", 0.263, 0.2434, 0.3946], ["V", "4e", 0.2543, 0.6168, 0.1466], ["O", "4e", 0.0242, 0.7374, 0.5475], ["O", "4e", 0.2313, 0.0104, 0.8595], ["O", "4e", 0.2481, 0.0046, 0.4323], ["O", "4e", 0.4939, 0.224, 0.2636]], "relaxed_in": "r²SCAN", "starting_structure": "a measured one from the Crystallography Open Database"}, "values": {"sites": {"Cu1": {"Vzz_1e21_V_per_m2": -10.6, "asymmetry": 0.09, "Vzz_axis": "at 89° to its shortest bond (to O)", "isotope": "63Cu", "quadrupole_coupling_size_MHz": 56.7, "highest_NQR_line_MHz": 28.4}, "Cu2": {"Vzz_1e21_V_per_m2": -14.0, "asymmetry": 0.12, "Vzz_axis": "at 81° to its shortest bond (to O)", "isotope": "63Cu", "quadrupole_coupling_size_MHz": 74.4, "highest_NQR_line_MHz": 37.3}, "V": {"Vzz_1e21_V_per_m2": -1.65, "asymmetry": 0.76, "isotope": "51V", "quadrupole_coupling_size_MHz": 2.08, "highest_NQR_line_MHz": 0.419}, "O1": {"Vzz_1e21_V_per_m2": -5.86, "asymmetry": 0.47, "isotope": "17O", "quadrupole_coupling_size_MHz": 3.63, "highest_NQR_line_MHz": 1.05}, "O2": {"Vzz_1e21_V_per_m2": -6.04, "asymmetry": 0.22, "isotope": "17O", "quadrupole_coupling_size_MHz": 3.74, "highest_NQR_line_MHz": 1.11}, "O3": {"Vzz_1e21_V_per_m2": 4.68, "asymmetry": 0.42, "isotope": "17O", "quadrupole_coupling_size_MHz": 2.9, "highest_NQR_line_MHz": 0.842}, "O4": {"Vzz_1e21_V_per_m2": 3.45, "asymmetry": 0.71, "isotope": "17O", "quadrupole_coupling_size_MHz": 2.13, "highest_NQR_line_MHz": 0.592}}}, "ground_state": {"method": "r²SCAN", "program": "dft", "energy_above_hull_meV_per_atom": 1, "magnetic_order": "antiferromagnetic"}, "notes_on_the_results": {"notes": ["By Löwdin's projections, Cu1's d orbitals hold 9.25 electrons, and dxy + dx²−y² − (dxz + dyz)/2 − dz² is −0.61, with z along the axis of Vzz; Cu2's d orbitals hold 9.24 electrons, and dxy + dx²−y² − (dxz + dyz)/2 − dz² is −0.62, with z along the axis of Vzz. These counts move charge from anions to cations, so they compare only between sites with like neighbours, and to about 0.03 electron. A positive imbalance makes Vzz more positive, but uneven p orbitals, which aren't counted, often outweigh it.", "The remaining notes are on the crystal's structure and ground state.", "Without a U, the gap in r²SCAN of a compound with moments on an open d shell can be several times too narrow."]}, "run_times": {"this_property": ["r²SCAN single point with electric field gradients (26 atoms, 144 k-points, spin-polarised): 1.8 min on 16 vCPUs (Intel Xeon).", "r²SCAN single point (26 atoms, 144 k-points, spin-polarised): 58 s on 16 vCPUs (AMD EPYC).", "Together these used 44 vCPU-minutes."]}}